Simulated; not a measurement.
{"material": "amorphous La₅₉Hf₃₁Pb₅Te₅ oxide", "nominal_atomic_percent": {"Hf": 11.68, "La": 22.22, "O": 62.34, "Pb": 1.88, "Te": 1.88}, "how_its_cells_were_made": "The learned potential PET-MAD-S 1.6 cooled 6 melts of about 99 atoms (starting temperature 4200 to 4500 K) at 93 to 290 K/ps, with its pressure corrected to DFT's, to 45% of their starting temperature, and then to 300 K in a few ps. VASP, in r²SCAN+rVV10 without spin, then relaxed each glass's atoms and volume at 0 K. Springs kept the hot anions from pairing. So fast a quench leaves more disorder than a real glass has, and the composition may really crystallise or unmix.", "cell": "Number 1 of 6. One cell's values scatter about the glass's.", "atoms_in_the_cell": {"Hf": 12, "La": 22, "O": 63, "Pb": 2, "Te": 2}, "structure": {"method": "A learned potential's quench, last relaxed in r²SCAN+rVV10 by our DFT code.", "cubic_cell_side_angstrom": 11.606, "positions_angstrom": {"Hf": [[5.43, 2.08, 10.47], [9.34, 2.97, 5.75], [4.88, 4.79, 3.38], [6.35, 4.06, 8.0], [6.89, 10.87, 1.29], [3.13, 3.49, 6.41], [7.6, 9.37, 5.1], [0.53, 4.24, 7.73], [3.98, 5.8, 9.36], [1.83, 7.25, 7.21], [0.8, 4.84, 11.38], [10.92, 7.14, 1.12]], "La": [[3.32, 2.41, 1.43], [7.06, 7.77, 2.02], [10.44, 7.33, 5.44], [6.91, 5.06, 11.4], [9.23, 2.69, 9.58], [7.11, 2.38, 2.14], [2.45, 10.76, 6.84], [4.22, 10.56, 10.9], [9.16, 5.08, 2.89], [1.07, 8.88, 10.09], [10.11, 10.84, 11.57], [10.7, 2.3, 1.34], [10.44, 10.6, 7.53], [9.69, 6.48, 9.03], [5.25, 8.64, 7.64], [1.32, 1.22, 9.65], [9.5, 11.55, 3.79], [3.44, 7.14, 0.91], [4.61, 0.4, 4.3], [6.82, 0.42, 7.24], [1.38, 5.53, 3.61], [1.54, 10.24, 2.59]], "O": [[5.14, 4.05, 9.69], [1.02, 10.82, 4.82], [4.95, 3.02, 7.05], [11.4, 4.15, 9.72], [5.16, 6.58, 10.9], [2.62, 5.33, 10.76], [3.98, 9.74, 3.9], [2.62, 5.34, 7.71], [3.24, 8.53, 6.44], [8.88, 6.67, 0.9], [2.85, 1.65, 5.57], [0.69, 8.9, 7.61], [5.58, 9.35, 1.02], [8.55, 11.22, 9.15], [7.79, 9.79, 2.9], [4.99, 6.96, 2.9], [1.13, 4.0, 5.76], [8.53, 3.32, 0.33], [7.98, 4.77, 9.29], [0.0, 10.84, 9.83], [4.81, 11.04, 6.67], [10.89, 6.79, 3.15], [6.78, 4.96, 2.41], [5.82, 0.48, 2.39], [1.26, 2.93, 0.4], [3.34, 4.78, 2.19], [10.43, 3.24, 7.43], [9.65, 4.92, 5.12], [3.7, 4.88, 4.97], [8.2, 7.37, 4.12], [7.55, 9.72, 7.14], [6.87, 2.19, 9.02], [5.93, 10.29, 9.26], [9.63, 9.6, 5.29], [2.4, 7.81, 3.07], [9.18, 2.58, 3.63], [10.66, 1.48, 10.84], [11.59, 6.22, 7.66], [1.23, 6.37, 1.21], [9.41, 0.92, 6.07], [8.56, 0.5, 1.56], [7.64, 3.23, 6.6], [9.76, 8.85, 9.35], [2.64, 10.75, 9.2], [8.63, 6.99, 6.99], [3.13, 7.65, 8.98], [1.22, 6.96, 5.36], [5.55, 5.99, 7.91], [6.2, 0.49, 11.37], [2.01, 2.89, 8.11], [11.35, 6.66, 10.77], [11.33, 9.03, 0.87], [11.23, 0.1, 2.13], [11.0, 4.66, 1.42], [5.04, 2.82, 3.4], [0.55, 0.56, 7.37], [2.57, 9.25, 0.29], [8.01, 9.72, 11.42], [2.85, 0.52, 2.53], [5.97, 8.18, 5.44], [7.08, 11.3, 4.94], [5.54, 3.15, 0.51], [3.6, 1.38, 10.76]], "Pb": [[0.66, 1.41, 5.22], [7.18, 6.09, 5.66]], "Te": [[7.81, 9.47, 9.48], [3.86, 7.93, 4.37]]}}, "density": {"method": "The volume that VASP's r²SCAN+rVV10 gave after the learned potential's quench.", "known_error": "It was 4% from the measured density (root mean square) in 45 oxide glasses and dense films.", "g_per_cm3": 7.3}, "thermal_conductivity": {"method": "Calculated by the harmonic theory of Allen and Feldman, in r²SCAN+rVV10 without spin, by our plane-wave PAW DFT code. That relaxed the cell's atoms again at its volume, to 0.003 eV/Å, and found its force constants by perturbation theory, at 500 eV and Γ. They were interpolated to 4×4×4 wavevectors, with the long-ranged forces of the Born charges. A mode's diffusivity sums its couplings to the others by the heat flux, and we gave that sum's delta function a Gaussian's standard deviation of 0.85 meV, which is four spacings of the lower half of the modes. The modes have Bose–Einstein statistics, and the structure is frozen at every temperature. Anharmonicity, the long free paths of sound waves, any electrons' heat and a film's interfaces are left out.", "known_error": "It usually reads low, and it failed its check on films. For about 55 bulk oxide glasses at room temperature, it gave a median 0.8 of the measured value, and 0.65 to 1.1 for eight in ten. About a quarter of those were measured as diffusivities, which we multiplied by our own heat capacities. For 19 oxide and nitride films the median was 0.8 too, but that range was 0.5 to 1.6, and it predicted the changes between one laboratory's films no better than assuming none. In–Zn and In–Ga–Zn oxides read 0.45 to 0.75, and no oxide of Hf or Zr could be checked. Other temperatures are nearly unchecked, and the cold values can be much lower still, as Si₃N₄'s was at 100 K.", "at_300_k_w_per_m_k": 0.735, "along_x_y_and_z_at_300_k_w_per_m_k": [0.758, 0.713, 0.735], "by_temperature_w_per_m_k": {"100 K": 0.407, "150 K": 0.54, "200 K": 0.631, "250 K": 0.693, "300 K": 0.735, "400 K": 0.785, "500 K": 0.812, "600 K": 0.827}}, "dielectric_response": {"method": "Perturbation theory in r²SCAN+rVV10 by our DFT code, on a shifted 2×2×2 mesh, with the ions' part from the harmonic modes at Γ. One soft mode can dominate that part in a cell.", "known_error": "These weren't themselves checked against measurements. In 356 oxide cells both constants were a median 2% above those of a method in VASP, whose static constant erred by about 25% against measured oxides. That one was 1.6 to 1.8 times too high for five of nine films with much La or Zr, and only 0.4 to 0.6 of the four highest measured constants, those of Nb₂O₅, SrTa₂O₆, LaLuO₃ and a bismuth borate.", "electronic_dielectric_constant": 4.43, "static_dielectric_constant": 26.3, "mean_born_charges_e": {"Hf": 4.9, "La": 4.17, "O": -2.61, "Pb": 2.67, "Te": 4.4}}, "notes_on_the_results": {"remarks": ["1 of the 6 melts showed Bragg peaks at first, and ended amorphous only when cooled again, faster."]}, "run_times": ["r²SCAN+rVV10 relaxation, perturbation theory with a field and Allen–Feldman sums in our DFT code (101 atoms): 962 s on 16 vCPUs (AMD EPYC)."]}